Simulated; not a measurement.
{"formula": "C13H16O4", "space_group": "P-1", "property": "orbital make-up of the electronic states", "method": {"name": "r²SCAN+rVV10, with Löwdin's projections of the states", "program": "our DFT code", "known_error": "In our tests on 61 crystals, our DFT code and VASP agreed within 0.05 eV on a centre and 1 point on a share nine times in ten, but another choice of orbitals often changes a share by 10 to 60% of itself, and typically moves a centre by 0.1 eV, or by 0.3 for an early metal's d and 0.7 for a metal's p."}, "notes": ["Our DFT code projects the states on free atoms' orbitals, made orthogonal by Löwdin's method, and our own script averages over energy, so counts and shares are approximate.", "A shell's centre is the mean energy of the middle 80% of its filled states, over all its element's atoms, and its marks are the means around their 10% and 90% points. Its count includes its share of the bonds, so a formally empty shell has one too.", "What a shell has below the lowest energy that is counted, as in the 2s bands of N, O and F, is left out, so its count can be short.", "Energies are from the valence-band top, and states are counted down to −12 eV. A shell may have gaps between its marks, so its centre is a mean and needn't be a level. Weight in a distant band can pull a mark far out, and the centre too.", "The shares of the highest filled and the lowest empty state are means over any states that are degenerate with them. Those within 0.3 eV can differ, since a flatter band nearby can outweigh that state.", "The rest of the states lies in shells that aren't named, such as most elements' outer s, or in no orbital, as between the atoms.", "The remaining notes are on the crystal's structure and ground state.", "In a crystal of molecules, the gap in r²SCAN+rVV10 was typically 35 to 45% narrower than by G₀W₀ in our tests."], "structure": {"cell": {"a": 7.465, "b": 8.074, "c": 10.933, "alpha": 104.93, "beta": 97.76, "gamma": 113.43}, "sites": [["C", "2i", 0.0395, 0.2475, 0.2606], ["C", "2i", 0.0339, 0.2959, 0.9382], ["C", "2i", 0.0181, 0.3411, 0.6792], ["C", "2i", 0.0334, 0.7933, 0.8752], ["C", "2i", 0.0745, 0.8692, 0.678], ["C", "2i", 0.2087, 0.4378, 0.9093], ["C", "2i", 0.2032, 0.4618, 0.7928], ["C", "2i", 0.2216, 0.9479, 0.9455], ["C", "2i", 0.2642, 0.0243, 0.7486], ["C", "2i", 0.3368, 0.0619, 0.8821], ["C", "2i", 0.382, 0.6027, 0.7658], ["C", "2i", 0.392, 0.1455, 0.6841], ["C", "2i", 0.4289, 0.1866, 0.4806], ["H", "2i", -0.0013, 0.1473, 0.8825], ["H", "2i", -0.0105, 0.5852, 0.3909], ["H", "2i", 0.0158, 0.837, 0.5743], ["H", "2i", 0.0218, 0.2076, 0.6267], ["H", "2i", 0.1222, 0.6996, 0.2905], ["H", "2i", 0.1042, 0.6863, 0.0838], ["H", "2i", 0.2743, 0.4827, 0.2815], ["H", "2i", 0.2795, 0.9784, 0.0492], ["H", "2i", 0.346, 0.5186, 0.9898], ["H", "2i", 0.3535, 0.7209, 0.7525], ["H", "2i", 0.3501, 0.1004, 0.3779], ["H", "2i", 0.408, 0.5348, 0.6742], ["H", "2i", 0.4186, 0.8008, 0.4953], ["H", "2i", 0.4842, 0.1804, 0.9358], ["H", "2i", 0.4367, 0.3289, 0.5006], ["H", "2i", 0.5205, 0.6615, 0.8443], ["O", "2i", 0.0929, 0.3276, 0.0758], ["O", "2i", 0.2192, 0.3986, 0.3314], ["O", "2i", 0.3083, 0.0864, 0.5544], ["O", "2i", 0.4419, 0.7172, 0.2599]], "relaxed_in": "r²SCAN+rVV10", "starting_structure": "a measured one from the Crystallography Open Database"}, "values": {"filled_shells": {"C 2p": {"electrons_per_atom": 2.7, "centre_eV": -5.32, "lower_mark_eV": -9.3, "upper_mark_eV": -1.6}, "H 1s": {"electrons_per_atom": 0.6, "centre_eV": -5.65, "lower_mark_eV": -9.7, "upper_mark_eV": -3.0}, "O 2p": {"electrons_per_atom": 4.4, "centre_eV": -4.9, "lower_mark_eV": -8.9, "upper_mark_eV": -1.8}}, "shares_within_0.3_eV_of_the_valence_band_top_percent": {"C 2p": 66, "O 2p": 26, "H 1s": 7, "the rest": 1}, "shares_within_0.3_eV_of_the_conduction_band_bottom_percent": {"C 2p": 72, "O 2p": 23, "H 1s": 2, "the rest": 4}, "shares_of_the_highest_filled_state_percent": {"C 2p": 67, "O 2p": 23, "H 1s": 8, "the rest": 1}, "shares_of_the_lowest_empty_state_percent": {"C 2p": 71, "O 2p": 22, "H 1s": 3, "the rest": 4}}, "ground_state": {"method": "r²SCAN+rVV10", "program": "our DFT code", "energy_above_hull_meV_per_atom": 186, "magnetic_order": "none"}, "notes_on_the_results": {"notes": ["The remaining notes are on the crystal's structure and ground state.", "Its volume ends 10% smaller than in the measured structure from which it began. The calculation leaves out thermal and zero-point expansion."]}, "run_times": {"this_property": ["Our DFT code, r²SCAN+rVV10 single point with density of states (66 atoms, 48 k-points, 432-point k-mesh for the density of states): 5.7 min on 16 vCPUs (Intel Xeon)."]}}